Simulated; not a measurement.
{"formula": "Ag2WO4", "space_group": "Fd-3m", "property": "relaxed structure and ground state", "method": {"name": "LDA", "program": "dft", "in_general": "The crystal is relaxed with density functional theory in a plane-wave PAW code, using LDA, the local density approximation, with spin. DFT starts from a learned potential's guess (PET-MAD or PET-OMat) where that lies near the starting structure, and from the starting structure too where the guess goes far. A few collinear magnetic orders are tried wherever a moment survives, and the relaxation keeps the starting symmetry unless such an order lowers it. All this is at 0 K, for perfectly ordered crystals, without zero-point energy, spin–orbit coupling, a Hubbard U or long-range dispersion forces.", "caveats": ["Its PAW files were made for PBE, and in tests two programs' LDA formation energies typically differed by 0.01 eV per atom, and by 0.02 in oxides."]}, "values": {"volume_Å3_per_atom": 13.54, "density_g_per_cm3": 8.12, "formation_energy_eV_per_atom": -1.372, "band_gap_eV": 1.43, "least_direct_gap_eV": 1.43, "magnetic_order": "none"}, "structure": {"origin_choice": 2, "cell": {"a": 9.119}, "sites": [["Ag", "16c", 0, 0, 0], ["W", "8b", 0.375, 0.375, 0.375], ["O", "32e", 0.2621, 0.2621, 0.2621]], "relaxed_in": "LDA", "starting_structure": "a calculated one from the Open Quantum Materials Database", "before_relaxation": {"space_group": "Fd-3m", "origin_choice": 2, "cell": {"a": 9.34}, "sites": [["Ag", "16c", 0, 0, 0], ["W", "8b", 0.375, 0.375, 0.375], ["O", "32e", 0.2635, 0.2635, 0.2635]]}}, "notes_on_the_results": {"notes": ["Relaxed Ag₂WO₄: space group Fd-3m, 14 atoms in the primitive cell, 13.54 Å³ per atom, 8.12 g/cm³", "Neighbours: Ag has 6 O at 2.39 Å [AgO₆ octahedron, angles 85 to 95°]. W has 4 O at 1.78 Å [WO₄ tetrahedron]. O has 1 W at 1.78 Å and 3 Ag at 2.39 Å. The shortest Ag–Ag distance is 3.22 Å, Ag–W 3.78 Å and W–W 3.95 Å.", "Formation energy: −1.372 eV per atom, from fcc Ag (space group Fm-3m), bcc W (space group Im-3m) and O₂ molecules.", "Magnetism: no moments survive from a start with parallel spins.", "Band gap (LDA): 1.43 eV, direct, at Γ."]}, "run_times": {"this_calculation": ["The learned potential PET-MAD, first guess at the structure, which DFT may not use (14 atoms): 17 s on 4 vCPUs (AMD EPYC).", "LDA single point, 2 runs (14 atoms): 5 s (6×6×6 k-mesh) and 9 s (4×4×4 k-mesh, spin-polarised) on 4 vCPUs (AMD EPYC).", "LDA relaxation (14 atoms, 4×4×4 k-mesh, 6 steps): 8 s on 4 vCPUs (AMD EPYC).", "LDA single point with band energies, 2 runs (14 atoms, 4×4×4 k-mesh): 4 s (bands at 2 k-points) and 8 s (bands at 32 k-points) on 4 vCPUs (AMD EPYC).", "Together these used 3.4 vCPU-minutes."]}}